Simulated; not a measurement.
{"formula": "Ba2Ca2BiPO", "space_group": "I4mm", "property": "Seebeck coefficient against doping and temperature", "of": {"carriers": "electrons"}, "method": {"name": "Boltzmann equation at a constant relaxation time, on r²SCAN's bands with spin–orbit coupling and without rVV10", "program": "The DFT code and BoltzTraP2 26.3.1", "known_error": "In our tests on 18 doped crystals with gaps under 1 eV in r²SCAN, it missed 76 measured coefficients by 24 μV/K in the median, and nine in ten by under 100. Our checks add no k-points between the lines that a note describes, so a value can occasionally be off by several times what they show, above all where many bands cross near an edge, as in a supercell."}, "notes": ["The undoped values hang on the gap, and the coefficient above all on the assumption that electrons and holes have the same relaxation time.", "Each mass is that of one parabolic band with as many electrons and the same conductivity or Seebeck coefficient. Those are of the electrons alone, and count the undoped crystal's own among them.", "While one sign of carrier conducts, the coefficient depends on how the relaxation time changes with energy, and not on its length. The second set of values has scattering in proportion to the density of states, which in doped crystals missed measurements by more, nearly always falling short, and sometimes had the wrong sign.", "The highest power factor is sought among the dopings of 10¹⁷ to 10²¹ per cm³ that give the coefficient the carriers' own sign, and leave the Fermi level within 0.5 eV of the gap.", "Doping only moves the Fermi level in the static crystal's bands, which is crude at 10²¹ per cm³. Phonon drag and polarons are left out, and whether the crystal can be so doped or so heated isn't calculated.", "The remaining notes are on the crystal's structure and ground state.", "The ground state's two gaps alone don't show whether spin–orbit coupling has inverted the bands.", "Without spin–orbit coupling, the gap in r²SCAN+rVV10 of a compound of Pb, Bi or Po can be far wider than the real one, as it is in PbTe and Bi₂Te₃.", "With spin–orbit coupling a gap in r²SCAN+rVV10 is usually too narrow, unless the bands are inverted, so it needn't be nearer the real one than the gap without."], "caution": "Some of these results are doubtful; see the notes after them.", "values": {"net_doping_per_cm3": [1e+18, 1e+19, 1e+20, 1e+21], "seebeck_coefficient_microvolt_per_K": {"300 K": [-301, -140, -50, null], "600 K": [-64, -200, -97, null], "900 K": [-18, -106, -133, null]}, "seebeck_coefficient_with_scattering_by_density_of_states_microvolt_per_K": {"300 K": [-242, -80, -1, null], "600 K": [-112, -136, -26, null], "900 K": [-56, -92, -55, null]}, "seebeck_coefficient_by_axis_microvolt_per_K": {"a": {"300 K": [-300, -140, -52, null], "600 K": [-58, -200, -99, null], "900 K": [-14, -104, -136, null]}, "c": {"300 K": [-318, -148, -9, null], "600 K": [-253, -206, -26, null], "900 K": [-198, -190, -56, null]}}, "conductivity_over_relaxation_time_1e18_per_ohm_m_s": {"300 K": [0.15, 1.3, 7.7, null], "600 K": [0.5, 1.1, 7.1, null], "900 K": [1.5, 1.7, 6.5, null]}, "conductivity_over_relaxation_time_by_axis_1e18_per_ohm_m_s": {"a": {"300 K": [0.21, 1.8, 11, null], "600 K": [0.73, 1.6, 10, null], "900 K": [2.2, 2.4, 9.5, null]}, "c": {"300 K": [0.02, 0.18, 0.97, null], "600 K": [0.048, 0.15, 0.73, null], "900 K": [0.11, 0.15, 0.55, null]}}, "undoped_seebeck_coefficient_microvolt_per_K": {"300 K": -18, "600 K": -9, "900 K": -7}, "undoped_seebeck_coefficient_with_scattering_by_density_of_states_microvolt_per_K": {"300 K": -145, "600 K": -83, "900 K": -50}, "undoped_seebeck_coefficient_by_axis_microvolt_per_K": {"a": {"300 K": -9, "600 K": -2, "900 K": -2}, "c": {"300 K": -285, "600 K": -244, "900 K": -198}}, "undoped_conductivity_over_relaxation_time_1e18_per_ohm_m_s": {"300 K": 0.03, "600 K": 0.48, "900 K": 1.5}, "undoped_conductivity_over_relaxation_time_by_axis_1e18_per_ohm_m_s": {"a": {"300 K": 0.044, "600 K": 0.7, "900 K": 2.2}, "c": {"300 K": 0.0028, "600 K": 0.041, "900 K": 0.1}}, "undoped_carriers_of_each_sign_per_cm3": {"300 K": 1.1e+17, "600 K": 2.4e+18, "900 K": 9.6e+18}, "fermi_level_above_the_conduction_band_bottom_eV": {"300 K": [-0.03, 0.05, 0.21, null], "600 K": [-0.07, 0.01, 0.19, null], "900 K": [-0.07, -0.03, 0.16, null]}, "conductivity_mass_in_electron_masses": {"300 K": [0.19, 0.22, 0.36, null], "600 K": [0.26, 0.28, 0.4, null], "900 K": [0.34, 0.35, 0.44, null]}, "seebeck_mass_in_electron_masses": {"300 K": [0.24, 0.26, 0.36, null], "600 K": [0.29, 0.3, 0.37, null], "900 K": [0.34, 0.34, 0.39, null]}, "highest_power_factor_over_relaxation_time_1e10_W_per_m_K2_s": {"300 K": 2.5, "600 K": 7.0, "900 K": 12}, "doping_at_that_power_factor_per_cm3": {"300 K": 1e+19, "600 K": 5e+19, "900 K": 1e+20}, "seebeck_coefficient_at_that_power_factor_microvolt_per_K": {"300 K": -134, "600 K": -125, "900 K": -124}, "gap_of_these_bands_eV": 0.19}, "structure": {"cell": {"a": 4.769, "c": 17.398}, "sites": [["Ba", "2a", 0, 0, 0], ["Ba", "2a", 0, 0, 0.3401], ["Ca", "4b", 0, 0.5, 0.1563], ["Bi", "2a", 0, 0, 0.7905], ["P", "2a", 0, 0, 0.5407], ["O", "2a", 0, 0, 0.1526]], "relaxed_in": "r²SCAN+rVV10", "starting_structure": "a calculated one from the Open Quantum Materials Database"}, "ground_state": {"method": "r²SCAN+rVV10", "program": "dft", "energy_above_hull_meV_per_atom": 21, "magnetic_order": "none"}, "notes_on_the_results": {"notes": ["The undoped crystal's own electrons and holes change the coefficient by 10 μV/K or more up to 10¹⁸ per cm³ at 300 K, up to 10¹⁹ at 600 K and up to 10¹⁹ at 900 K, and the second set's often at heavier doping and lower temperature too. Those values hang on the gap, and on giving electrons and holes the same relaxation time. r²SCAN usually makes a gap too narrow. HSE06 gives these bands a gap of 0.37 eV.", "The bands have a gap of 0.19 eV, against a gap of 0.63 eV without spin–orbit coupling.", "Within 0.3 eV of their bottom, the conduction bands have minima at the zone-boundary point k = (0, 0, 1) (one valley). Here k is in the reciprocal axes of the conventional cell. Valleys with a barrier of under 15 meV between them count as one. Where two bands cross, the interpolation can make the crossing look like a valley.", "The sums count the calculated bands' states within 1.2 eV of the band edges, with BoltzTraP2's limit on the Fermi function's argument (fd._FD_XMAX) set to 60. For the second set, our script finds the mean squared velocity at each energy in bins of 0.005 meV, on up to eight randomly shifted k-meshes.", "BoltzTraP2 interpolated the bands from 161 k-points that symmetry leaves distinct, and misses further points near the edges by about 1 meV. The crystal's lattice planes lie up to 8.7 Å apart, so each k-point near a band edge was put on a line of 12 across the zone, at right angles to those planes. As a check, the sums were repeated with lines of half as many, and with a Fourier series that is smoother from one line to the next, and on a coarser mesh of the interpolated bands, each time with other random shifts. That changes the given tables of Seebeck coefficients and conductivities by 1% or less, with a coefficient's size taken as at least 86 μV/K and at most 500.", "A null Seebeck coefficient at one doping is where the Fermi level would lie over 0.5 eV beyond the gap, which wasn't calculated.", "The values without an axis are for grains of all orientations side by side. It can conduct under 5% as well along c as it does at best, so the coefficient there is of little use, and a few carriers of the other sign can set it."]}, "run_times": {"this_property": ["r²SCAN single point, 2 runs (7 atoms): 8 s (75 k-points) and 14 s (243 k-points) on 4 vCPUs (AMD EPYC).", "r²SCAN single point with band energies, 6 runs (7 atoms, 147 k-points): from 11 s (bands at 6 k-points) to 19 s (bands at 66 k-points) on 4 vCPUs (AMD EPYC), summing to 79 s.", "r²SCAN+SOC single point with band energies, 4 runs (7 atoms, 100 k-points): from 16 s (bands at 35 k-points) to 55 s (bands at 43 k-points) on 16 vCPUs (Intel Xeon), summing to 1.8 min.", "r²SCAN+SOC single point with band energies (7 atoms, 100 k-points, bands at 64 k-points): 2.1 min on 4 vCPUs (Intel Xeon).", "BoltzTraP2, band interpolation and Boltzmann transport, 4 runs (7 atoms, 12 bands): from 37 s to 85 s (both of those: 161 irreducible k-points) on 4 vCPUs (AMD EPYC), summing to 3.9 min.", "BoltzTraP2, band interpolation and search for valleys (7 atoms, 12 bands, 103 irreducible k-points): 5 s on 4 vCPUs (Intel Xeon).", "Together these used 59 vCPU-minutes."]}}